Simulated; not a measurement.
{"formula": "SrZnF4", "space_group": "I4_1/a", "property": "point defect", "of": {"defect": "Fe on Zn's site"}, "method": {"name": "r²SCAN supercell at one k-point, searched from several starting structures in PBEsol, corrected for its size, and set against HSE06's band edges", "program": "VASP 6.6.1, with our DFT code for the band edges and the permittivity, and pydefect 0.10.1 for the correction", "known_error": "Twenty-nine levels of Ti to Cu, nearly all in tetrahedral semiconductors, were 0.2 eV from measured ones on average, but both in gaps of over 3.5 eV were 0.8 too high; formation energies were 0.5 eV off for Schottky and Frenkel pairs, nearly all in halides, and a like calculation of neutral oxygen vacancies was 0.8 eV off."}, "notes": ["Charges from +4 to −4 were calculated, in a supercell of 60 atoms whose images lie 10.4 Å apart. There, at one mean-value k-point, away from Γ, VASP relaxed 47 defect structures with PBEsol, and then, with r²SCAN, the best at each charge that the defect held. A relaxation stops, often at its first step in the second functional, once it is predicted to gain under 4 meV more in the first or 8 meV in the second, and that gain is counted. One that runs out of steps may have up to 50 meV left. The size correction (after Kumagai and Oba) uses a static permittivity of 8.0 to 11.6 by axis.", "An electron that might trap itself beside it wasn't sought. Only the nearest neighbours are listed, so longer bonds may be left out.", "The remaining notes are on the crystal's structure and ground state.", "The gap of a halide in r²SCAN is typically 25 to 35% too narrow, by our tests."], "caution": "Some of these results are doubtful; see the notes after them.", "structure": {"origin_choice": 2, "cell": {"a": 5.445, "c": 11.635}, "sites": [["Sr", "4a", 0, 0.25, 0.125], ["Zn", "4b", 0, 0.25, 0.625], ["F", "16f", 0.1638, -0.0036, 0.7103]], "relaxed_in": "r²SCAN", "starting_structure": "a measured one from the Crystallography Open Database"}, "values": {"stable_charges": null, "transition_levels": null, "formation_energy_with_fermi_level_at_valence_band_top_eV": null, "formation_energy_with_fermi_level_in_mid_gap_eV": null}, "ground_state": {"method": "r²SCAN", "program": "our DFT code", "energy_above_hull_meV_per_atom": 17, "magnetic_order": "none"}, "notes_on_the_results": {"notes": ["The band edges are HSE06's, by our DFT code, 7.6 eV apart. Aligned by the mean electrostatic potential, HSE06's valence-band top lies 1.23 eV below r²SCAN's, and its conduction-band bottom 0.48 eV above r²SCAN's, whose gap is 5.89 eV with the supercell's settings. Unless it is said below, a deep level stays put while those edges move, so its depth changes by that edge's shift.", "The defect's levels aren't settled, since at a charge of +3 and +2 a run didn't finish or didn't settle, and at a charge of +4, −3 and −4 the whole cell rearranged. Started from the same rearrangement, the perfect supercell gains nothing that matters in PBEsol, so the rearrangement is the defect's own, and reaches too far for this cell.", "The study goes on without counting those runs of the defect, so none of the numbers below is settled. That leaves no calculated state at a charge of +4 and −4, though one there may be stable. It may lie far lower, so any formation energy below may be far too high, and any charge beyond those that were calculated is a guess. As the Fermi level rises through the gap, the defect's charge goes from +3 to +2, then +1, then 0, then −2. (+3/+2) lies 0.41 eV above the valence-band top and 7.19 eV below the conduction-band bottom. (+2/+1) lies 0.79 eV above the valence-band top and 6.82 eV below the conduction-band bottom. (+1/0) lies 4.53 eV above the valence-band top and 3.08 eV below the conduction-band bottom. (0/−2) lies 6.81 eV above the valence-band top and 0.79 eV below the conduction-band bottom. It takes more than one electron at once (negative U), and there the charge −1 lies 0.51 eV higher.", "At a charge of 0, with four unpaired electrons and 95% of the atoms' spin on one Fe, it has 4 F at 1.97 Å, where Zn had 4 F at 1.92 Å. At a charge of +1, with five unpaired electrons and 87% of the atoms' spin on one Fe, it has 4 F at 1.84 to 1.87 Å, where Zn had 4 F at 1.92 Å, and lies 0.3 Å off the site. At a charge of +2, with four unpaired electrons and 87% of the atoms' spin on one Fe, it has 5 F at 1.77 to 1.89 Å, where Zn had 4 F at 1.92 Å, and lies 0.5 Å off the site, and one F atom has moved 1.0 Å towards the defect's site. At a charge of −2, with four unpaired electrons and 94% of the atoms' spin on one Fe, it has 4 F at 2.03 to 2.12 Å, where Zn had 4 F at 1.92 Å, and lies 0.3 Å off the site, and one Zn atom has moved 1.2 Å towards the defect's site. At a charge of +3, with three unpaired electrons and 82% of the atoms' spin on one Fe, it has 6 F at 1.76 to 1.81 Å, where Zn had 4 F at 1.92 Å, and lies 0.7 Å off the site, and 2 F atoms have moved 1.0 Å towards the defect's site.", "Formation energy, not settled: −0.43 eV with the Fermi level in mid-gap (−5.43 eV at the valence-band top and −1.30 eV at the conduction-band bottom), under the conditions of growth that favour the defect most, with chemical potentials, counted from the elements at 0 K, of −0.11 eV for Fe and −0.78 eV for Zn, in equilibrium with solid ZnF₂ from the Materials Project and solid FeF₂ from the Materials Project. Where the energy is below zero, the defect would form until it had moved the Fermi level. These energies put the crystal 17 meV per atom above its competing phases of other formulas, which is within the functional's error, so it is taken as level with them, which narrows the chemical potentials' range or fixes them.", "At a charge of 0 the defect can capture a hole from the valence-band top, which frees 4.53 eV. Its luminescence isn't settled, since its levels aren't, so these numbers are only for information. The atoms then move, by 3.4 amu^½ Å in mass-weighted distance, and give 1.72 eV to phonons, so the emission peaks at 2.81 eV. Of that relaxation, 0.72 eV is the correction for the cell's size, mostly for the ions' polarisation beyond it. The motion and its forces are only those within the cell. By the forces that set off that motion, the phonons' mean energy is 52 meV, and so the Huang–Rhys factor is 33. That makes the band 0.70 eV wide at half its height in the cold, and 0.80 eV at 300 K. The two states' parabolas cross 1.1 eV up, which is the classical barrier to capture without light. Any error in HSE06's gap passes into these energies.", "At a charge of +4, +3, +2, −3 and −4 at least one starting structure didn't settle, or rearranged the whole cell, and is left out. Where Fe has a partly filled d or f shell, its levels are less sure, since r²SCAN misplaces such a shell.", "These further numbers aren't settled. States at a charge of −3 and −4 aren't counted, since the whole cell rearranged. If they are counted, then by r²SCAN's own states, at +3, +2, +1, 0, −1, −2, −3 and −4, the uncounted state at a charge of −3 misses being stable by 0.36 eV, and the uncounted state at a charge of −4 misses being stable by 1.24 eV.", "Another form of this crystal is 2 meV per atom lower, so this one may be unstable to a distortion that this supercell can't hold."]}, "run_times": {"this_property": ["Our DFT code, r²SCAN single point (12 atoms, 75 k-points): 8 s on 4 vCPUs (AMD EPYC).", "Our DFT code, HSE06 single point with band energies (12 atoms, 32 k-points, bands at 1 k-point): 25 s on 16 vCPUs (AMD EPYC).", "Our DFT code, r²SCAN single point with band energies (12 atoms, 128 k-points, bands at 4 k-points): 9 s on 4 vCPUs (AMD EPYC).", "Our DFT code, r²SCAN DFPT Γ-point phonons, permittivity and Born charges with their ground state (12 atoms, 75 k-points, further k-points of its own for the field's response): 16 s on 16 vCPUs (AMD EPYC).", "pydefect, finite-size charge corrections, 43 runs: 2 to 3 s each on 4 vCPUs, summing to 1.7 min.", "Its runs, timed or not, include those on the perfect crystal, and any on an element, but not those behind its hull of competing phases."]}}